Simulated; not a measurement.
{"formula": "La6Ru2Ir", "space_group": "C2/m", "property": "orbital make-up of the electronic states", "method": {"name": "r²SCAN, with Löwdin's projections of the states", "program": "our DFT code", "known_error": "In our tests on 61 crystals, our DFT code and VASP agreed within 0.05 eV on a centre and 1 point on a share nine times in ten, but another choice of orbitals often changes a share by 10 to 60% of itself, and typically moves a centre by 0.1 eV, or by 0.3 for an early metal's d and 0.7 for a metal's p."}, "notes": ["Our DFT code projects the states on free atoms' orbitals, made orthogonal by Löwdin's method, and our own script averages over energy, so counts and shares are approximate.", "A shell's centre is the mean energy of the middle 80% of its filled states, over all its element's atoms, and its marks are the means around their 10% and 90% points. Its count includes its share of the bonds, so a formally empty shell has one too.", "Energies are from the Fermi level, and states are counted down to −12 eV, or −17 for La 5d. A shell may have gaps between its marks, so its centre is a mean and needn't be a level. Weight in a distant band can pull a mark far out, and the centre too.", "Densities of states are of both spins, and are converged to about 5%, except beside narrow peaks and in dips. Those at the Fermi level are averaged over about 0.1 eV, so beside a steep edge they take in its tail.", "The rest of the states lies in shells that aren't named, such as most elements' outer s, or in no orbital, as between the atoms. Most metals' empty p shells aren't projected on, so their neighbours' counts and shares take in part of that weight.", "The d shell of La is wide enough to take in part of the neighbours' states, so its weight in the filled states and at the Fermi level can be too high.", "The f shell of La is empty in the free atom, so its count is mixed in from other states, and its weight in the filled states and at the Fermi level depends much on the projection.", "These states are calculated without spin–orbit coupling, which would split Ir 5d."], "caution": "The crystal's structure or ground state is in some doubt; see the notes after the results.", "values": {"filled_shells": {"La 5d": {"electrons_per_atom": 2.2, "centre_eV": -1.79, "lower_mark_eV": -3.2, "upper_mark_eV": -0.3}, "La 4f": {"electrons_per_atom": 0.2, "centre_eV": -1.7, "lower_mark_eV": -2.9, "upper_mark_eV": -0.3}, "Ru 4d": {"electrons_per_atom": 7.3, "centre_eV": -2.03, "lower_mark_eV": -2.9, "upper_mark_eV": -1.1}, "Ir 5d": {"electrons_per_atom": 8.0, "centre_eV": -2.59, "lower_mark_eV": -3.1, "upper_mark_eV": -1.7}}, "states_at_the_fermi_level_per_eV_per_atom": 0.8, "mean_states_per_eV_per_atom_in_ranges_from_the_fermi_level": {"−1.5 to 0 eV": 0.8, "−0.3 to 0 eV": 0.78, "0 to 0.3 eV": 0.97, "0 to 1.5 eV": 1.12}, "shares_at_the_fermi_level_percent": {"La 5d": 65, "Ru 4d": 11, "La 4f": 6, "Ir 5d": 3, "the rest": 16}, "states_at_the_fermi_level_per_eV_per_atom_of_its_element": {"La 5d": 0.78, "La 4f": 0.074, "Ru 4d": 0.4, "Ir 5d": 0.19}}, "structure": {"cell": {"a": 6.474, "b": 10.9, "c": 7.316, "beta": 94.75}, "sites": [["La", "4i", 0.23, 0, 0.8432], ["La", "8j", 0.2309, 0.3265, 0.7069], ["Ru", "4g", 0, 0.2392, 0], ["Ir", "2c", 0, 0, 0.5]], "relaxed_in": "r²SCAN", "starting_structure": "a calculated one from the Alexandria database"}, "ground_state": {"method": "r²SCAN", "program": "our DFT code", "energy_above_hull_meV_per_atom": 101, "magnetic_order": "ferromagnetic", "kind_of_order_is_decided_in_this_method": false}, "notes_on_the_results": {"notes": ["Within 1.5 eV of the Fermi level the density of states, per eV and atom and averaged over about 0.1 eV, is highest (1.47) at the upper end of that range. Within 1.5 eV of the Fermi level it is lowest (0.65) at −0.85 eV.", "The remaining notes are on the crystal's structure and ground state.", "The magnetic order is undecided, since the lowest states are too close to rank with confidence. DFT often gives a metal weak moments that the real one lacks, so this one's may not be real."]}, "run_times": {"this_property": ["Our DFT code, r²SCAN single point with density of states, 2 runs (9 atoms, 1,296-point k-mesh for the density of states, spin-polarised): 2.4 min (245 k-points) and 3.6 min (800 k-points) on 16 vCPUs (AMD EPYC)."]}}